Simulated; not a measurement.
{"formula": "NiPtSnO6", "space_group": "P4_2nm", "property": "electric field gradients and quadrupole couplings", "method": {"name": "r²SCAN+U (U = 2.4 eV on Ni)", "program": "our DFT code", "known_error": "In our tests on 74 crystals, none a known magnet or with a U, 83 quadrupole couplings lay typically 10% from the measured ones, but small ones can be far off, and in four salts with nearly degenerate d orbitals Fe's Mössbauer splittings were mostly 1.6 to 3 times too large."}, "notes": ["The gradients are for atoms at rest. Vzz is the tensor's principal value of largest size. A coupling is the size of eQVzz/h, for the isotope's tabulated quadrupole moment Q (Stone, IAEA, INDC(NDS)-0833, 2021). A site's number counts its element's sites in the structure's order.", "Spin–orbit coupling is left out, which can move the gradients at and beside Pt and Sn. In our tests it moved some heavy elements' by next to nothing, and Bi's in Bi₂Se₃ by over half.", "The gradient at Ni is less sure than the known error says. In our repeats of gradients over 0.3 × 10²¹ V/m² that passed our other checks, our DFT code's and VASP's sizes differed by over a quarter at 17 of 48 sites of Ni and 12 of 44 of Ir, against 4% of all others.", "The gradients are those of the magnetic state, whose order, uneven filling of the orbitals or slight distortion can give a site a gradient or an asymmetry that the structure's symmetry forbids. Where it makes a site's atoms differ, the largest is given. An NQR line leaves out the hyperfine field of that order, which would split it.", "The remaining notes are on the crystal's structure and ground state.", "The magnetic orders were compared without spin–orbit coupling, which is strong on Pt, and can change which is lowest.", "r²SCAN+U can choose the wrong magnetic order, or give one to a crystal that really has none."], "caution": "Some of these results are doubtful; see the notes after them.", "structure": {"cell": {"a": 4.595, "c": 9.411}, "sites": [["Ni", "2a", 0, 0, 0], ["Pt", "2a", 0, 0, 0.335], ["Sn", "2a", 0, 0, 0.668], ["O", "4c", 0.1875, 0.1875, 0.1702], ["O", "4c", 0.1945, 0.1945, 0.4943], ["O", "4c", 0.204, 0.204, 0.8357]], "relaxed_in": "r²SCAN+U (U = 2.4 eV on Ni)", "starting_structure": "a calculated one from the Alexandria database"}, "values": {"sites": {"Ni": {"Vzz_1e21_V_per_m2": -1.25, "asymmetry": 0.47, "isotope": "61Ni", "quadrupole_coupling_size_MHz": 4.89, "highest_NQR_line_MHz": 2.53}, "Pt": {"Vzz_1e21_V_per_m2": null}, "Sn": {"Vzz_1e21_V_per_m2": 8.03, "asymmetry": 0.23}, "O1": {"Vzz_1e21_V_per_m2": 10.3, "asymmetry": 0.8, "Vzz_axis": "towards a neighbouring Pt", "isotope": "17O", "quadrupole_coupling_size_MHz": 6.37, "highest_NQR_line_MHz": 1.74}, "O2": {"Vzz_1e21_V_per_m2": 9.82, "asymmetry": 0.85, "Vzz_axis": "towards a neighbouring Pt", "isotope": "17O", "quadrupole_coupling_size_MHz": 6.08, "highest_NQR_line_MHz": 1.65}, "O3": {"Vzz_1e21_V_per_m2": 9.75, "asymmetry": 0.74, "Vzz_axis": "at right angles to c (towards a neighbouring Pt)", "isotope": "17O", "quadrupole_coupling_size_MHz": 6.04, "highest_NQR_line_MHz": 1.67}}}, "ground_state": {"method": "r²SCAN+U", "program": "our DFT code", "energy_above_hull_meV_per_atom": 89, "magnetic_order": "antiferromagnetic"}, "notes_on_the_results": {"notes": ["In 10²¹ V/m², Vzz comes out as +13.0 (asymmetry 0.68) at Pt. That isn't given as a value, since it's what is left of large parts that cancel, on which our codes have disagreed.", "By Löwdin's projections, O1's p orbital along the axis of Vzz holds 1.50 electrons, and the two across it 1.75 each on average; O2's p orbital along the axis of Vzz holds 1.51 electrons, and the two across it 1.72 each on average; O3's p orbital along the axis of Vzz holds 1.51 electrons, and the two across it 1.72 each on average. These counts move charge from anions to cations, so they compare only between sites with like neighbours, and to about 0.03 electron. In our tests such counts followed large changes of a gradient, but not always those of about 10%.", "At Ni and Sn, a coarser mesh of k-points may change the gradient by up to a quarter, or by 0.04 × 10²¹ V/m² where it is small.", "Where the asymmetry is near 1, Vzz's sign and axis say little.", "The remaining notes are on the crystal's structure and ground state.", "The electrons with a U may settle in several states, and this is the lowest that a search found in this cell.", "The crystal comes out as a metal with its U, which suits insulators: a U favours moments, and an order of charges or orbitals that would open a gap can be missed."]}, "run_times": {"this_property": ["Our DFT code, r²SCAN+U single point with electric field gradients, 2 runs (36 atoms, spin-polarised): 68 s (147 k-points) and 82 s (243 k-points) on 16 vCPUs (AMD EPYC).", "Our DFT code, r²SCAN+U single point (36 atoms, 243 k-points, spin-polarised): 1.9 min on 16 vCPUs (AMD EPYC).", "Together these used 70 vCPU-minutes."]}}